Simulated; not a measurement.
{"molecule": "CoO(OH)2", "what": "The cross section and rate for the ionisation of dihydroxooxocobalt by electrons, with its polarisability, in the gas", "formula": "H2CoO3", "ligands": {"OH": "hydroxo"}, "about": "Each species is calculated as one molecule in vacuum, in its lowest form found. Molecules are chosen to fill series, and some have never been made.", "series": ["The ions of MO(OH)2, in the gas", "The ions of Co(O)X2, in the gas", "The ions of CoO(OH)ₙ, in the gas"], "method": {"structure": "The lowest form found of the neutral, a quartet, from starts that the learned potential OrbMol-v2 proposed. It was relaxed in ωB97X-D3(BJ), in PySCF.", "cross_section": "The binary-encounter-Bethe (BEB) model of Kim and Rudd (Phys. Rev. A 50, 3954), a formula with no fitted constant, on the binding and kinetic energies of Hartree–Fock orbitals from PySCF 2.15.1. Those are in def2-TZVP. The level with the largest share (39%) of the orbital that ωB97X-D3(BJ)'s ion lacks is moved to ωB97M-V's vertical ionisation energy, as is any that lies above that, and the others keep Hartree–Fock's energies, which are often too deep. The rates depend strongly on those levels, so they're rougher than the peak. It's the total over all the ions that a collision gives, but leaves out excitation followed by autoionisation. Orbitals of like energies are listed together. Atoms beyond Ne have that basis uncontracted, and SBKJC core potentials, after Huo and Kim (Chem. Phys. Lett. 319, 576). Ionisation from those cores is left out.", "on_G₀W₀'s_levels": "The same sum, on ωB97X-D3(BJ)'s orbitals in that basis, with their binding energies from PySCF's G₀W₀ (density-fitted, by analytic continuation), and with no level moved. Each estimates a band of the photoelectron spectrum, without spin–orbit coupling, though beyond about 20 eV a real band often breaks up into satellites. Levels that DFT puts deeper than 40 eV only keep DFT's energies, and are marked so. A level's make-up is Löwdin's, in the free atoms' orbitals. Each spin has levels of its own, which only roughly stand for the ion's multiplets.", "dipole_and_polarisability": "ωB97M-V without its VV10 term, in PySCF, with all electrons in x2c-TZVPPall and diffuse functions. The polarisability is the electronic part alone, from the dipole in small static fields."}, "checks_against_measurements": ["On 1 measured peak cross section of a transition metal's compound, BEB on Hartree–Fock's levels is off by 0.30 Å² (2.0%), but that is too few to judge. BEB on G₀W₀'s levels is off by 9.7%.", "The rates, and the cross sections away from the peak, aren't checked.", "On 23 measured first photoelectron bands of transition metals' compounds (mostly closed shells), G₀W₀ is off by a mean of 0.25 eV (2.6%) and at most 0.7 eV, which passes the limit of 5% that was set beforehand. Their deeper levels aren't checked.", "On 16 measured polarisabilities (of hydrides, halides, three metallocenes and OsO4), ωB97M-V is off by a mean of 0.31 Å³ (3.6%), which passes the limit of 6% that was set beforehand, as do its trends. It had no case like this one, so this counts as unchecked."], "doubts": ["Some of these results are doubtful; see the notes after them."], "vertical_ionisation_energy_eV": {"ωB97M-V": 10.7, "PBE0-D3(BJ)": 10.44, "r²SCAN-D4": 10.15, "B2GP-PLYP-D3(BJ)": 11.38, "CCSD(T)": 10.76}, "Hartree–Fock_orbitals_[binding_eV,kinetic_eV,electrons]": [[12.2, 99.0, 1], [12.6, 102.9, 1], [12.7, 62.8, 1], [13.6, 73.9, 1], [13.8, 59.8, 2], [14.2, 65.0, 2], [14.5, 60.3, 1], [14.7, 87.1, 1, "moved to the ionisation energy"], [16.5, 85.1, 1], [16.5, 99.7, 1], [16.9, 103.1, 1], [17.0, 88.7, 1], [17.4, 113.7, 1], [17.9, 62.1, 1], [18.9, 62.6, 1], [19.4, 97.1, 1], [20.2, 122.3, 1], [21.7, 196.4, 1], [23.3, 221.2, 2], [24.9, 205.7, 1], [33.3, 82.2, 1], [35.8, 74.9, 4], [37.3, 86.5, 1], [81.8, 114.7, 3], [90.6, 117.7, 3], [125.9, 60.7, 1], [133.4, 61.7, 1], [560.3, 794.5, 6]], "BEB_cross_section_Å²": {"12 eV": 0.0368, "15 eV": 0.394, "20 eV": 1.58, "30 eV": 3.76, "50 eV": 6.07, "70 eV": 7.0, "100 eV": 7.4, "200 eV": 6.74, "500 eV": 4.49, "1000 eV": 2.87}, "its_peak": {"eV": 108, "Å²": 7.41}, "BEB_rate_coefficient_for_Maxwellian_electrons_m³_per_s": {"kT = 2 eV": {"value": 5.8e-17, "with_the_methods'_highest_and_lowest_ionisation_energies": [5.1e-17, 6.6e-17]}, "kT = 3 eV": {"value": 6.5e-16, "with_the_methods'_highest_and_lowest_ionisation_energies": [6.1e-16, 7e-16]}, "kT = 5 eV": {"value": 5.6e-15, "with_the_methods'_highest_and_lowest_ionisation_energies": [5.4e-15, 5.8e-15]}, "kT = 10 eV": {"value": 3.7e-14, "with_the_methods'_highest_and_lowest_ionisation_energies": [3.6e-14, 3.7e-14]}}, "on_G₀W₀'s_levels": {"G₀W₀_levels_[binding_eV,kinetic_eV,electrons,make-up]": [[11.0, 146.2, 1, "55% Co 3d, 34% O 2p"], [11.4, 100.8, 2, "86% O 2p"], [11.6, 110.6, 1, "82% O 2p"], [11.7, 98.9, 1, "75% O 2p, 21% Co 3d"], [11.9, 57.7, 1, "97% O 2p"], [12.1, 115.8, 1, "58% O 2p, 33% Co 3d"], [12.5, 77.6, 1, "78% O 2p, 22% Co 3d"], [12.5, 116.8, 1, "72% O 2p, 21% Co 3d"], [12.6, 100.3, 1, "61% O 2p, 38% Co 3d"], [13.0, 74.3, 2, "87% O 2p"], [13.5, 103.9, 1, "64% O 2p, 28% Co 3d"], [14.0, 132.1, 1, "46% O 2p, 44% Co 3d"], [14.4, 114.4, 1, "57% O 2p, 36% Co 3d"], [15.0, 89.0, 1, "74% O 2p"], [15.2, 192.4, 1, "84% Co 3d"], [15.5, 137.0, 1, "48% Co 3d, 45% O 2p"], [15.5, 177.2, 1, "76% Co 3d, 24% O 2p"], [17.4, 70.2, 2, "67% O 2p"], [17.8, 79.9, 1, "64% O 2p"], [17.8, 127.0, 1, "50% Co 3d, 41% O 2p"], [28.4, 85.6, 1, "88% O 2s"], [30.1, 88.1, 1, "90% O 2s"], [30.7, 75.6, 3, "78% O 2s"], [31.2, 75.1, 1, "74% O 2s"], [70.8, 114.2, 3, "99% Co 3p", "DFT's"], [74.2, 115.8, 3, "99% Co 3p", "DFT's"], [109.0, 60.2, 1, "98% Co 3s", "DFT's"], [112.2, 60.8, 1, "98% Co 3s", "DFT's"], [523.8, 793.9, 6, "100% O 1s", "DFT's"]], "BEB_cross_section_Å²": {"12 eV": 0.0558, "15 eV": 0.776, "20 eV": 2.38, "30 eV": 4.85, "50 eV": 7.47, "70 eV": 8.49, "100 eV": 8.93, "200 eV": 8.13, "500 eV": 5.42, "1000 eV": 3.47}, "its_peak": {"eV": 106, "Å²": 8.94}, "BEB_rate_coefficient_for_Maxwellian_electrons_m³_per_s": {"kT = 2 eV": 1e-16, "kT = 3 eV": 1.1e-15, "kT = 5 eV": 8.2e-15, "kT = 10 eV": 4.9e-14}, "agreement": "Its first level, at 11.04 eV, is 3% above ωB97M-V's vertical ionisation energy. Its peak is 21% above that on Hartree–Fock's levels, and its rate at kT = 3 eV is 63% above theirs."}, "in_ωB97M-V": {"dipole_moment_D": 0.33, "mean_polarisability_Å³": 6.72}, "atoms_in_ωB97X-D3(BJ)_Å": "Co 0.000 0.000 0.000; O -0.031 -1.460 0.596; O 0.867 -0.075 -1.496; H 1.256 -0.879 -1.847; O -0.841 1.026 1.111; H -1.236 0.717 1.929", "notes_on_the_results": {"doubts": ["The double hybrid lies 0.68 eV outside the other functionals' range for the vertical ionisation energy. Either side may be wrong, as where one determinant describes a species badly.", "In the reference determinant of B2GP-PLYP-D3(BJ), CoO(OH)2⁺ at the neutral's structure is a mixture of spins (⟨S²⟩ is 6.64, against 6.00 for a pure quintet), which makes B2GP-PLYP-D3(BJ) less sure.", "In B2GP-PLYP-D3(BJ), CoO(OH)2⁺ at the neutral's structure slid away from the electronic state that it started in."]}, "run_times": ["ωB97X-D3(BJ) relaxations of a neutral species, with its vibrations, and its single points in four functionals and with spin–orbit coupling, and its ions at that structure, its Hartree–Fock orbitals and its dipole in small fields, in PySCF (6 atoms): 2,045 s on 4 vCPUs (AMD EPYC).", "ωB97X-D3(BJ) single points of a neutral and its cation, with the neutral's Hartree–Fock orbitals and G0W0 levels, in PySCF (6 atoms): 186 s on 4 vCPUs (Intel Xeon)."]}